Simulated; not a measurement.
{"formula": "Ge(PO4)F", "space_group": "Pnma", "property": "Seebeck coefficient against doping and temperature", "of": {"carriers": "holes"}, "method": {"name": "Boltzmann equation at a constant relaxation time, on r²SCAN's bands with spin–orbit coupling", "program": "The DFT code and BoltzTraP2 26.3.1", "known_error": "In our only tests with gaps over 1 eV in r²SCAN, on three oxides and TiCoSb, whose gaps reach 2.2 eV, it fell short of all 14 measured coefficients, typically by a third."}, "notes": ["BoltzTraP2 interpolated the bands from 139 k-points that symmetry leaves distinct, and misses further points near the edges by about 1 meV.", "Each mass is that of one parabolic band with as many holes and the same conductivity or Seebeck coefficient.", "The values without an axis are for grains of all orientations side by side.", "While one sign of carrier conducts, the coefficient depends on how the relaxation time changes with energy, and not on its length. The second set of values has scattering in proportion to the density of states, which in doped crystals missed measurements by more, nearly always falling short, and sometimes had the wrong sign.", "Doping only moves the Fermi level in the static crystal's bands, which is crude at 10²¹ per cm³. Phonon drag and polarons are left out, and whether the crystal can be so doped or so heated isn't calculated.", "The remaining notes are on the crystal's structure and ground state.", "The gap in r²SCAN is typically 20 to 30% too narrow, by our tests."], "caution": "Some of these results are doubtful; see the notes after them.", "structure": {"cell": {"a": 7.194, "b": 6.029, "c": 7.07}, "sites": [["Ge", "4c", 0.127, 0.25, 0.2471], ["P", "4c", 0.3718, 0.25, 0.6191], ["O", "4c", 0.0514, 0.25, 0.9986], ["O", "4c", 0.1985, 0.25, 0.4945], ["O", "8d", 0.13, 0.5514, 0.2538], ["F", "4c", 0.3785, 0.25, 0.1622]], "relaxed_in": "r²SCAN", "starting_structure": "a guess, made by putting other elements into another crystal's structure, and relaxing or resizing it with learned potentials"}, "values": {"net_doping_per_cm3": [1e+18, 1e+19, 1e+20, 1e+21], "seebeck_coefficient_microvolt_per_K": {"300 K": [742, 544, 347, 158], "600 K": [797, 598, 400, 200], "900 K": [819, 621, 422, 221]}, "seebeck_coefficient_with_scattering_by_density_of_states_microvolt_per_K": {"300 K": [683, 485, 294, 147], "600 K": [788, 590, 393, 202], "900 K": [816, 618, 419, 220]}, "seebeck_coefficient_by_axis_microvolt_per_K": {"a": {"300 K": [712, 514, 316, 119], "600 K": [760, 562, 363, 163], "900 K": [805, 607, 409, 214]}, "b": {"300 K": [750, 552, 355, 163], "600 K": [802, 603, 404, 204], "900 K": [820, 621, 422, 220]}, "c": {"300 K": [696, 498, 304, 134], "600 K": [773, 575, 377, 183], "900 K": [825, 627, 429, 236]}}, "conductivity_over_relaxation_time_1e18_per_ohm_m_s": {"300 K": [0.0071, 0.071, 0.71, 6.8], "600 K": [0.0064, 0.064, 0.63, 6.1], "900 K": [0.0056, 0.056, 0.55, 5.3]}, "conductivity_over_relaxation_time_by_axis_1e18_per_ohm_m_s": {"a": {"300 K": [0.0016, 0.016, 0.16, 1.3], "600 K": [0.0011, 0.011, 0.11, 0.92], "900 K": [0.00082, 0.0082, 0.081, 0.74]}, "b": {"300 K": [0.018, 0.18, 1.8, 17], "600 K": [0.016, 0.16, 1.6, 16], "900 K": [0.015, 0.15, 1.5, 14]}, "c": {"300 K": [0.0023, 0.023, 0.22, 1.7], "600 K": [0.0015, 0.015, 0.15, 1.4], "900 K": [0.0013, 0.013, 0.13, 1.2]}}, "fermi_level_below_the_valence_band_top_eV": {"300 K": [-0.15, -0.1, -0.03, 0.04], "600 K": [-0.37, -0.25, -0.13, 0.01], "900 K": [-0.59, -0.41, -0.23, -0.04]}, "conductivity_mass_in_electron_masses": {"300 K": [3.9, 3.9, 4.0, 4.2], "600 K": [4.4, 4.4, 4.5, 4.6], "900 K": [5.1, 5.1, 5.1, 5.3]}, "seebeck_mass_in_electron_masses": {"300 K": [6.8, 6.8, 6.9, 6.6], "600 K": [5.2, 5.2, 5.2, 4.8], "900 K": [4.2, 4.2, 4.1, 3.8]}, "highest_power_factor_over_relaxation_time_1e10_W_per_m_K2_s": {"300 K": 17, "600 K": 25, "900 K": 26}, "doping_at_that_power_factor_per_cm3": {"300 K": 9e+20, "600 K": 1e+21, "900 K": 1e+21}, "seebeck_coefficient_at_that_power_factor_microvolt_per_K": {"300 K": 167, "600 K": 200, "900 K": 221}, "gap_of_these_bands_eV": 4.23}, "ground_state": {"method": "r²SCAN", "program": "dft", "energy_above_hull_meV_per_atom": 0, "magnetic_order": "none"}, "notes_on_the_results": {"notes": ["The bands have a gap of 4.23 eV, against a gap of 4.23 eV without spin–orbit coupling.", "Within 0.3 eV of their top, the valence bands have maxima at Γ (one valley), at the zone-boundary point k = (0, 0, 0.5) (one valley, 0.03 eV lower) and at Γ (one valley, 0.27 eV lower). Here k is in the reciprocal axes of the conventional cell. Valleys with a barrier of under 15 meV between them count as one.", "The highest power factor is sought among the dopings of 10¹⁷ to 10²¹ per cm³ that give the coefficient the carriers' own sign, and leave the Fermi level within 0.5 eV of the gap. At 600 and 900 K it is still rising at one of those limits."]}, "run_times": {"this_property": ["r²SCAN+SOC single point with band energies, 3 runs (28 atoms, 36 k-points): from 35 s (bands at 31 k-points) to 90 s (bands at 97 k-points) on 16 vCPUs (Intel Xeon), summing to 2.8 min.", "BoltzTraP2, band interpolation and Boltzmann transport (28 atoms, 14 bands, 139 irreducible k-points): 5 s on 4 vCPUs (Intel Xeon).", "BoltzTraP2, band interpolation and search for valleys (28 atoms, 14 bands, 139 irreducible k-points): 2 s on 4 vCPUs (Intel Xeon).", "Together these used 44 vCPU-minutes."]}}